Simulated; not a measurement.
{"formula": "YAg2Ga2", "space_group": "I4/mmm", "property": "orbital make-up of the electronic states", "method": {"name": "r²SCAN, with Löwdin's projections of the states", "program": "our DFT code", "known_error": "In our tests on 61 crystals, our DFT code and VASP agreed within 0.05 eV on a centre and 1 point on a share nine times in ten, but another choice of orbitals often changes a share by 10 to 60% of itself, and typically moves a centre by 0.1 eV, or by 0.3 for an early metal's d and 0.7 for a metal's p."}, "notes": ["Our DFT code projects the states on free atoms' orbitals, made orthogonal by Löwdin's method, and our own script averages over energy, so counts and shares are approximate.", "A shell's centre is the mean energy of the middle 80% of its filled states, over all its element's atoms, and its marks are the means around their 10% and 90% points. Its count includes its share of the bonds, so a formally empty shell has one too.", "Energies are from the Fermi level, and states are counted down to −12 eV, or −17 for Y 4d, Ga 4s and Ga 4p. A shell may have gaps between its marks, so its centre is a mean and needn't be a level. Weight in a distant band can pull a mark far out, and the centre too.", "Densities of states are of both spins, and are converged to about 5%, except beside narrow peaks and in dips. Those at the Fermi level are averaged over about 0.1 eV, so beside a steep edge they take in its tail.", "The rest of the states lies in shells that aren't named, such as most elements' outer s, or in no orbital, as between the atoms. Most metals' empty p shells aren't projected on, so their neighbours' counts and shares take in part of that weight.", "The d shell of Y is wide enough to take in part of the neighbours' states, so its weight in the filled states and at the Fermi level can be too high."], "values": {"filled_shells": {"Y 4d": {"electrons_per_atom": 2.0, "centre_eV": -1.98, "lower_mark_eV": -6.6, "upper_mark_eV": -0.2}, "Ag 4d": {"electrons_per_atom": 9.7, "centre_eV": -5.19, "lower_mark_eV": -6.2, "upper_mark_eV": -4.1}, "Ga 4s": {"electrons_per_atom": 1.2, "centre_eV": -6.88, "lower_mark_eV": -8.8, "upper_mark_eV": -2.1}, "Ga 4p": {"electrons_per_atom": 2.6, "centre_eV": -2.67, "lower_mark_eV": -6.4, "upper_mark_eV": -0.4}}, "states_at_the_fermi_level_per_eV_per_atom": 0.45, "mean_states_per_eV_per_atom_in_ranges_from_the_fermi_level": {"−1.5 to 0 eV": 0.51, "−0.3 to 0 eV": 0.57, "0 to 0.3 eV": 0.4, "0 to 1.5 eV": 0.31}, "shares_at_the_fermi_level_percent": {"Ga 4p": 41, "Y 4d": 40, "Ag 4d": 8, "Ga 4s": 4, "the rest": 7}, "states_at_the_fermi_level_per_eV_per_atom_of_its_element": {"Y 4d": 0.9, "Ag 4d": 0.085, "Ga 4s": 0.047, "Ga 4p": 0.47}}, "structure": {"cell": {"a": 4.258, "c": 10.782}, "sites": [["Y", "2a", 0, 0, 0], ["Ag", "4d", 0, 0.5, 0.25], ["Ga", "4e", 0, 0, 0.389]], "relaxed_in": "r²SCAN", "starting_structure": "a calculated one from the Open Quantum Materials Database"}, "ground_state": {"method": "r²SCAN", "program": "our DFT code", "energy_above_hull_meV_per_atom": 67, "magnetic_order": "none"}, "notes_on_the_results": {"notes": ["Within 1.5 eV of the Fermi level the density of states, per eV and atom and averaged over about 0.1 eV, is highest (0.65) at −0.30 eV. It stays above half of that from −2.03 to +0.42 eV, which reaches beyond those 1.5 eV. Within 1.5 eV of the Fermi level it is lowest (0.20) at +1.40 eV."]}, "run_times": {"this_property": ["Our DFT code, r²SCAN single point with density of states (5 atoms, 9×9×9 k-mesh, 17×17×17 k-mesh for the density of states): 26 s on 4 vCPUs (AMD EPYC)."]}}